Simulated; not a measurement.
{"formula": "Ti3VRu4", "space_group": "Pmmm", "property": "magnetic moments under pressure", "method": {"name": "r²SCAN, from cells of slightly less and more volume with the shape and atoms relaxed, at 0 K", "program": "dft", "known_error": "In our tests of r²SCAN on three strongly magnetic metals, the net moment's fall with pressure was within 12% of the measured one in two of them, but three times too small in YFe₂, and in 29 crystals whose d ln m/d ln V was 1 or more, another meta-GGA found no magnetic order in half, and typically differed by a factor of two in the rest."}, "notes": ["The remaining notes are on the crystal's structure and ground state.", "r²SCAN can give a metal moments that are too large, or that the real one lacks, and can choose the wrong order."], "structure": {"cell": {"a": 3.053, "b": 4.307, "c": 8.616}, "sites": [["Ti", "1a", 0, 0, 0], ["Ti", "2r", 0, 0.5, 0.2542], ["V", "1c", 0, 0, 0.5], ["Ru", "1f", 0.5, 0.5, 0], ["Ru", "1h", 0.5, 0.5, 0.5], ["Ru", "2s", 0.5, 0, 0.2524]], "relaxed_in": "r²SCAN", "starting_structure": "a calculated one from the Alexandria database"}, "values": {"log_moment_slope_with_log_volume": 3.51, "hydrostatic_bulk_modulus_GPa": 233}, "ground_state": {"method": "r²SCAN", "program": "dft", "energy_above_hull_meV_per_atom": 11, "magnetic_order": "antiferromagnetic"}, "notes_on_the_results": {"notes": ["With 2% less and more volume (steps of 0.02 in ln V), and the shape and atoms relaxed, in the same magnetic order, the pressure changes by +4.86 and −4.47 GPa, which is a bulk modulus of 233 GPa. Each 1% of volume changes a by 0.34%, b by 0.33% and c by 0.33%.", "The integral of the spin density's size, which is 0.15 μB per atom, changes by −7.55% when squeezed and by +6.49% when stretched, so d ln m/d ln V is 3.51."]}, "run_times": {"this_property": ["r²SCAN relaxation in a fixed cell, 6 runs (16 atoms, 352 k-points, spin-polarised): from 35 s (1 step) to 77 s (3 steps) on 16 vCPUs (AMD EPYC), summing to 5.8 min."]}}